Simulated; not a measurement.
{"formula": "SrBiS2F", "space_group": "P4/nmm", "property": "point defect", "of": {"defect": "Pb on Bi's site"}, "method": {"name": "r²SCAN+rVV10 supercell at one k-point, searched from several starting structures in PBEsol, corrected for its size, and set against HSE06's band edges", "program": "VASP 6.6.1, with our DFT code for the band edges and the permittivity, and pydefect 0.10.1 for the correction", "known_error": "Twenty-four acceptors' levels were 0.26 eV from measured ones on average, and mostly too deep; formation energies were 0.5 eV off for Schottky and Frenkel pairs, nearly all in halides, and a like calculation of neutral oxygen vacancies was 0.8 eV off."}, "notes": ["Charges from +1 to −1 were calculated, in a supercell of 80 atoms whose images lie 11.4 Å apart. There, at one mean-value k-point, away from Γ, VASP relaxed nine defect structures with PBEsol, and then, with r²SCAN+rVV10, the best at each charge that the defect held. A relaxation stops, often at its first step in the second functional, once it is predicted to gain under 4 meV more in the first or 8 meV in the second, and that gain is counted. One that runs out of steps may have up to 50 meV left. The size correction (after Kumagai and Oba) uses a static permittivity taken as 15 to over 200 by axis. In our DFT code's perturbation theory with r²SCAN a polar vibration is imaginary, at 76i cm⁻¹, so the crystal has no static permittivity of its own, and that vibration is taken as real and very soft.", "Only the nearest neighbours are listed, so longer bonds may be left out.", "The remaining notes are on the crystal's structure and ground state.", "The ground state's two gaps alone don't show whether spin–orbit coupling has inverted the bands.", "Without spin–orbit coupling, the gap in r²SCAN+rVV10 of a compound of Pb, Bi or Po can be far wider than the real one, as it is in PbTe and Bi₂Te₃.", "With spin–orbit coupling a gap in r²SCAN+rVV10 is usually too narrow, unless the bands are inverted, so it needn't be nearer the real one than the gap without."], "caution": "Some of these results are doubtful; see the notes after them.", "structure": {"origin_choice": 2, "cell": {"a": 4.03, "c": 13.905}, "sites": [["Sr", "2c", 0.25, 0.25, 0.1031], ["Bi", "2c", 0.25, 0.25, 0.6315], ["S", "2c", 0.25, 0.25, 0.3891], ["S", "2c", 0.25, 0.25, 0.81], ["F", "2a", 0.75, 0.25, 0]], "relaxed_in": "r²SCAN+rVV10", "starting_structure": "a measured one from the Crystallography Open Database"}, "values": {"stable_charges": null, "transition_levels": null, "formation_energy_with_fermi_level_at_valence_band_top_eV": null, "formation_energy_with_fermi_level_in_mid_gap_eV": null}, "ground_state": {"method": "r²SCAN+rVV10", "program": "our DFT code", "energy_above_hull_meV_per_atom": 0, "magnetic_order": "none"}, "notes_on_the_results": {"notes": ["By its imaginary polar vibration the perfect crystal would distort at 0 K, and these numbers are for the undistorted form.", "The band edges are HSE06's, by our DFT code, 1.2 eV apart. Aligned by the mean electrostatic potential, HSE06's valence-band top lies 0.19 eV below r²SCAN+rVV10's, and its conduction-band bottom 0.04 eV above r²SCAN+rVV10's, whose gap is 1.00 eV with the supercell's settings. These values leave out spin–orbit coupling, which narrows the ground state's gap by 0.51 eV. Unless it is said below, a deep level stays put while those edges move, so its depth changes by that edge's shift.", "The defect's levels aren't settled, since at a charge of +1 a run didn't finish or didn't settle.", "The study goes on without counting those runs of the defect, so none of the numbers below is settled. As the Fermi level rises through the gap, the defect's charge goes from 0 to −1. (0/−1) lies 0.33 eV above the valence-band top and 0.90 eV below the conduction-band bottom: its hole traps itself on and around one Pb (one with 5 S neighbours), though it is at the point of spreading. That comes from the closed shell's own orbital, counted from the band edge, which avoids the self-interaction that spreads such a carrier. This level moves with that edge, so HSE06's shift is no part of its depth. In our tests a carrier that spreads this far over its neighbours came out 0.2 to 0.3 eV too deep in a cell of the usual size. So this acceptor may really be shallow.", "At a charge of −1, it has 5 S at 2.57 to 2.94 Å, where Bi had 5 S at 2.48 to 2.86 Å. At a charge of 0 the defect has the trapped hole. 25% of its orbital is on one Pb, with 31% in all on two S nearby. The Pb's 5 bonds to S, of 2.57 to 2.94 Å, shorten by between 0.01 and 0.08 Å. Farther out, one S at 3.51 Å moves most, by 0.26 Å inwards.", "Formation energy, not settled: 0.39 eV with the Fermi level in mid-gap (0.68 eV at the valence-band top and −0.22 eV at the conduction-band bottom), under the conditions of growth that favour the defect most, with chemical potentials, counted from the elements at 0 K, of −1.28 eV for Pb and −1.10 eV for Bi, in equilibrium with solid SrF₂ from the Materials Project, solid PbS from the Materials Project and solid SrBiS₃ (structure by analogy). Where the energy is below zero, the defect would form until it had moved the Fermi level.", "At a charge of 0 the defect can capture an electron from the conduction-band bottom, which frees 0.90 eV. Its luminescence isn't settled, since its levels aren't, so these numbers are only for information. The atoms then move, by 2.6 amu^½ Å in mass-weighted distance, and give 0.32 eV to phonons, so the emission peaks at 0.57 eV. Of that relaxation, 0.15 eV is the correction for the cell's size, mostly for the ions' polarisation beyond it. The motion and its forces are only those within the cell. By the forces that set off that motion, the phonons' mean energy is 28 meV, and so the Huang–Rhys factor is 11. That makes the band 0.22 eV wide at half its height in the cold, and 0.32 eV at 300 K. The two states' parabolas cross 0.25 eV up, which is the classical barrier to capture without light. Any error in HSE06's gap passes into these energies.", "At a charge of +1 at least one starting structure didn't settle, or rearranged the whole cell, and is left out. Spin–orbit coupling is left out, and could move a level in the 6p shell of Pb by half an eV or more, though hardly one in its 6s shell."]}, "run_times": {"this_property": ["Our DFT code, r²SCAN single point, 2 runs (10 atoms): 7 s (36 k-points) and 11 s (243 k-points) on 4 vCPUs (AMD EPYC).", "Our DFT code, r²SCAN single point with band energies, 6 runs (10 atoms): from 6 s (36 k-points, bands at 8 k-points) to 10 s (147 k-points, bands at 4 k-points) on 4 vCPUs (AMD EPYC), summing to 48 s.", "Our DFT code, HSE06 single point with band energies (10 atoms, 98 k-points, bands at 1 k-point): 52 s on 16 vCPUs (AMD EPYC).", "Our DFT code, r²SCAN DFPT Γ-point phonons, permittivity and Born charges with their ground state (10 atoms, 128 k-points, 2,000-point k-mesh for the density and further k-points of its own for the field's response): 80 s on 16 vCPUs (AMD EPYC).", "pydefect, finite-size charge corrections, 13 runs: 3 to 6 s each on 4 vCPUs (AMD EPYC), summing to 45 s.", "Its runs, timed or not, include those on the perfect crystal, and any on an element, but not those behind its hull of competing phases."]}}